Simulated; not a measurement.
{"material": "ZnS₀.₁₂₅Te₀.₈₇₅/GaSb on GaSb(110)", "family": "junctions between semiconductors of different families", "design": {"substrate": "GaSb", "face": "110", "first": "ZnS0.125Te0.875", "second": "GaSb"}, "junction": "ZnS₀.₁₂₅Te₀.₈₇₅/GaSb on GaSb(110)", "substrate": "GaSb", "face": "110", "method": "VASP. Each layer is strained to the substrate's lattice and relaxed in r²SCAN+rVV10. Its band edges are HSE06's, plus the shift that spin–orbit coupling gives the valence edge in r²SCAN. A superlattice of the two, relaxed in r²SCAN, lines them up. An alloy's conduction edge is the centre of its lowest unfolded valley. Its valence edge comes from the centre of its cell's three top levels, split again by the standard three-band formula, with its parents' calculated splitting under this strain and the cell's own strength of spin–orbit coupling.", "check_against_measurements": {"summary": "Against 14 measured junctions between families, the barrier for holes missed by 0.38 eV on average and by up to 0.75. Ten have germanium or its tin alloy as one side, six of them from one laboratory, and all ten steps came out too large in size. Only two join a III–V to a II–VI, and both came out about 0.2 eV too small. The other two, with silicon and copper chloride, came out 0.6 eV too small, and silicon-rich layers were left out of these rules after that was seen. Ten were measured on (001), where the offset depends on the interface's make-up, and all were calculated on (110). Barriers for electrons missed by 0.34 on average, their changes were no better than predicting none, and the gaps weren't scored.", "properties": {"barrier for holes": {"bar": "missed, with values 0.38 eV off on average against a bar of 0.34, though its error in a change is 0.17 where predicting no change has 0.49", "least_change_taken_as_resolved": "0.65 eV"}}, "failed": {"barrier for electrons": "an error in a change of 0.34 eV, against a bar of 0.17 and 0.33 for predicting no change"}}, "limits": "The atoms are at rest and the interfaces abrupt. Each layer is taken as coherent and uniform, whether or not it could be grown so. This method's gaps are mostly too small, by up to about 0.3 eV in cubic III–V compounds, 0.5 in cubic II–VI ones and 0.9 in ZnO, so it can close a narrow gap that is really open. Real interfaces between families mix and dope each other, which is left out. Against the centre of the top levels in cells of 256 atoms, in r²SCAN without spin–orbit coupling, an alloy's valence edge was mostly within 0.04 eV, but up to 0.12 too low in alloys of very unlike anions, whose highest, partly localised level lay up to 0.18 above it. The small cell also mixes the valleys, so the conduction edge can lie 0.3 eV above the cell's lowest level, and is then uncertain by about 0.1.", "definition": "A barrier is the step in energy that a carrier meets in passing from the first layer into the second, as the mean of the superlattice's two interfaces. For electrons it is the second layer's conduction edge less the first's, and for holes the first layer's valence edge less the second's.", "barriers_eV": {"HSE06": {"electrons": -0.312, "holes": -0.777}, "HSE06 with spin–orbit coupling": {"electrons": -0.312, "holes": -0.799}}, "alignment_as_calculated": "of type I, with both carriers in the second layer, though its smaller barrier is near enough to zero for the method's error to change the type", "first_layer": {"material": "ZnS0.125Te0.875", "cell": "one special quasirandom structure of 32 atoms", "unstrained_a_by_Vegards_law_A": 5.997, "mean_strain_in_plane_percent": 1.87, "strain_along_growth_axis_percent": -1.17, "mean_tensile_stress_in_plane_GPa": 1.9, "mean_bond_lengths_A": {"Zn–S": 2.421, "Zn–Te": 2.651}, "band_gap_eV": {"HSE06": 1.904, "HSE06 with spin–orbit coupling": 1.704}, "HSE06_valleys_above_conduction_edge_eV": {"Γ": [0.0], "L": [0.52, 0.56, 0.79, 0.75], "X": [1.05, 1.05, 0.93], "Δ": [0.99, 1.0, 0.99]}, "splitting_of_top_two_valence_bands_from_its_parents_under_this_strain_eV": 0.144, "small_cells_own_highest_level_above_the_valence_edge_eV": 0.01, "structure_before_relaxing": {"cell_A": [[8.639, 0.0, 0.0], [0.0, 12.218, 0.0], [0.0, 0.0, 8.387]], "symbols": ["Zn", "S", "Zn", "Te", "Zn", "Te", "Zn", "S", "Zn", "Te", "Zn", "Te", "Zn", "Te", "Zn", "Te", "Zn", "Te", "Zn", "Te", "Zn", "Te", "Zn", "Te", "Zn", "Te", "Zn", "Te", "Zn", "Te", "Zn", "Te"], "positions_A": [[0.0, 0.0, 1.048], [0.0, 1.527, 3.145], [2.16, 3.054, 3.145], [2.16, 4.582, 1.048], [0.0, 0.0, 5.242], [0.0, 1.527, 7.339], [2.16, 3.054, 7.339], [2.16, 4.582, 5.242], [0.0, 6.109, 1.048], [0.0, 7.636, 3.145], [2.16, 9.164, 3.145], [2.16, 10.691, 1.048], [0.0, 6.109, 5.242], [0.0, 7.636, 7.339], [2.16, 9.164, 7.339], [2.16, 10.691, 5.242], [4.32, 0.0, 1.048], [4.32, 1.527, 3.145], [6.48, 3.054, 3.145], [6.48, 4.582, 1.048], [4.32, 0.0, 5.242], [4.32, 1.527, 7.339], [6.48, 3.054, 7.339], [6.48, 4.582, 5.242], [4.32, 6.109, 1.048], [4.32, 7.636, 3.145], [6.48, 9.164, 3.145], [6.48, 10.691, 1.048], [4.32, 6.109, 5.242], [4.32, 7.636, 7.339], [6.48, 9.164, 7.339], [6.48, 10.691, 5.242]]}, "structure_after_relaxing": {"cell_A": [[8.639, 0.0, 0.0], [0.0, 12.218, 0.0], [0.0, 0.0, 8.382]], "symbols": ["Zn", "S", "Zn", "Te", "Zn", "Te", "Zn", "S", "Zn", "Te", "Zn", "Te", "Zn", "Te", "Zn", "Te", "Zn", "Te", "Zn", "Te", "Zn", "Te", "Zn", "Te", "Zn", "Te", "Zn", "Te", "Zn", "Te", "Zn", "Te"], "positions_A": [[0.024, 0.169, 1.219], [0.035, 1.587, 3.176], [2.014, 3.045, 3.285], [2.132, 4.543, 1.067], [0.015, 0.137, 5.086], [0.029, 1.582, 7.316], [2.15, 3.173, 7.163], [2.122, 4.54, 5.202], [0.005, 6.089, 1.054], [0.023, 7.605, 3.182], [2.158, 9.15, 3.137], [2.125, 10.752, 1.065], [0.154, 5.942, 5.244], [0.022, 7.605, 7.304], [2.143, 9.175, 7.326], [2.139, 10.752, 5.213], [4.296, 0.022, 1.063], [4.302, 1.597, 3.168], [6.655, 2.905, 3.159], [6.502, 4.548, 1.082], [4.331, -0.008, 5.233], [4.288, 1.587, 7.315], [6.482, 3.041, 7.323], [6.492, 4.564, 5.205], [4.307, 6.05, 1.064], [4.293, 7.605, 3.17], [6.48, 9.117, 3.17], [6.507, 10.75, 1.076], [4.135, 5.922, 5.206], [4.295, 7.599, 7.3], [6.497, 9.151, 7.319], [6.521, 10.753, 5.221]]}}, "second_layer": {"material": "GaSb", "cell": "four atoms", "unstrained_a_by_Vegards_law_A": 6.109, "mean_strain_in_plane_percent": 0.0, "strain_along_growth_axis_percent": 0.0, "mean_tensile_stress_in_plane_GPa": -0.1, "mean_bond_lengths_A": {"Ga–Sb": 2.645}, "band_gap_eV": {"HSE06": 0.815, "HSE06 with spin–orbit coupling": 0.593}, "HSE06_valleys_above_conduction_edge_eV": {"Γ": [-0.0], "L": [0.19, 0.19, 0.19, 0.19], "Δ": [0.55, 0.55, 0.55], "X": [0.6, 0.6, 0.6]}, "r2SCAN_splitting_of_top_two_valence_bands_eV": 0.0, "structure_before_relaxing": {"cell_A": [[4.32, 0.0, 0.0], [0.0, 6.109, 0.0], [0.0, 0.0, 4.32]], "symbols": ["Ga", "Sb", "Ga", "Sb"], "positions_A": [[0.0, 0.0, 1.08], [0.0, 1.527, 3.24], [2.16, 3.054, 3.24], [2.16, 4.582, 1.08]]}, "structure_after_relaxing": {"cell_A": [[4.32, 0.0, 0.0], [0.0, 6.109, 0.0], [0.0, 0.0, 4.32]], "symbols": ["Ga", "Sb", "Ga", "Sb"], "positions_A": [[0.0, 0.0, 1.08], [0.0, 1.527, 3.24], [2.16, 3.054, 3.24], [2.16, 4.582, 1.08]]}}, "superlattice_before_relaxing": {"cell_A": [[8.639, 0.0, 0.0], [0.0, 12.218, 0.0], [0.0, 0.0, 34.043]], "symbols": ["Zn", "S", "Zn", "Te", "Zn", "Te", "Zn", "S", "Zn", "Te", "Zn", "Te", "Zn", "Te", "Zn", "Te", "Zn", "Te", "Zn", "Te", "Zn", "Te", "Zn", "Te", "Zn", "Te", "Zn", "Te", "Zn", "Te", "Zn", "Te", "Zn", "S", "Zn", "Te", "Zn", "Te", "Zn", "S", "Zn", "Te", "Zn", "Te", "Zn", "Te", "Zn", "Te", "Zn", "Te", "Zn", "Te", "Zn", "Te", "Zn", "Te", "Zn", "Te", "Zn", "Te", "Zn", "Te", "Zn", "Te", "Ga", "Sb", "Ga", "Sb", "Ga", "Sb", "Ga", "Sb", "Ga", "Sb", "Ga", "Sb", "Ga", "Sb", "Ga", "Sb", "Ga", "Sb", "Ga", "Sb", "Ga", "Sb", "Ga", "Sb", "Ga", "Sb", "Ga", "Sb", "Ga", "Sb", "Ga", "Sb", "Ga", "Sb", "Ga", "Sb", "Ga", "Sb", "Ga", "Sb", "Ga", "Sb", "Ga", "Sb", "Ga", "Sb", "Ga", "Sb", "Ga", "Sb", "Ga", "Sb", "Ga", "Sb", "Ga", "Sb", "Ga", "Sb", "Ga", "Sb", "Ga", "Sb", "Ga", "Sb"], "positions_A": [[0.024, 0.169, 1.219], [0.035, 1.587, 3.176], [2.014, 3.045, 3.285], [2.132, 4.543, 1.067], [0.015, 0.137, 5.086], [0.029, 1.582, 7.316], [2.15, 3.173, 7.163], [2.122, 4.54, 5.202], [0.005, 6.089, 1.054], [0.023, 7.605, 3.182], [2.158, 9.15, 3.137], [2.125, 10.752, 1.065], [0.154, 5.942, 5.244], [0.022, 7.605, 7.304], [2.143, 9.175, 7.326], [2.139, 10.752, 5.213], [4.296, 0.022, 1.063], [4.302, 1.597, 3.168], [6.655, 2.905, 3.159], [6.502, 4.548, 1.082], [4.331, 12.21, 5.233], [4.288, 1.587, 7.315], [6.482, 3.041, 7.323], [6.492, 4.564, 5.205], [4.307, 6.05, 1.064], [4.293, 7.605, 3.17], [6.48, 9.117, 3.17], [6.507, 10.75, 1.076], [4.135, 5.922, 5.206], [4.295, 7.599, 7.3], [6.497, 9.151, 7.319], [6.521, 10.753, 5.221], [0.024, 0.169, 9.601], [0.035, 1.587, 11.557], [2.014, 3.045, 11.667], [2.132, 4.543, 9.449], [0.015, 0.137, 13.468], [0.029, 1.582, 15.698], [2.15, 3.173, 15.545], [2.122, 4.54, 13.584], [0.005, 6.089, 9.435], [0.023, 7.605, 11.564], [2.158, 9.15, 11.519], [2.125, 10.752, 9.447], [0.154, 5.942, 13.625], [0.022, 7.605, 15.686], [2.143, 9.175, 15.708], [2.139, 10.752, 13.595], [4.296, 0.022, 9.445], [4.302, 1.597, 11.55], [6.655, 2.905, 11.541], [6.502, 4.548, 9.464], [4.331, 12.21, 13.615], [4.288, 1.587, 15.697], [6.482, 3.041, 15.705], [6.492, 4.564, 13.587], [4.307, 6.05, 9.446], [4.293, 7.605, 11.552], [6.48, 9.117, 11.552], [6.507, 10.75, 9.458], [4.135, 5.922, 13.588], [4.295, 7.599, 15.682], [6.497, 9.151, 15.701], [6.521, 10.753, 13.602], [0.0, -0.0, 17.844], [0.0, 1.527, 20.004], [2.16, 3.054, 20.004], [2.16, 4.582, 17.844], [0.0, -0.0, 22.163], [0.0, 1.527, 24.323], [2.16, 3.054, 24.323], [2.16, 4.582, 22.163], [0.0, -0.0, 26.483], [0.0, 1.527, 28.643], [2.16, 3.054, 28.643], [2.16, 4.582, 26.483], [0.0, -0.0, 30.803], [0.0, 1.527, 32.963], [2.16, 3.054, 32.963], [2.16, 4.582, 30.803], [0.0, 6.109, 17.844], [0.0, 7.636, 20.004], [2.16, 9.164, 20.004], [2.16, 10.691, 17.844], [0.0, 6.109, 22.163], [0.0, 7.636, 24.323], [2.16, 9.164, 24.323], [2.16, 10.691, 22.163], [0.0, 6.109, 26.483], [0.0, 7.636, 28.643], [2.16, 9.164, 28.643], [2.16, 10.691, 26.483], [0.0, 6.109, 30.803], [0.0, 7.636, 32.963], [2.16, 9.164, 32.963], [2.16, 10.691, 30.803], [4.32, -0.0, 17.844], [4.32, 1.527, 20.004], [6.48, 3.054, 20.004], [6.48, 4.582, 17.844], [4.32, -0.0, 22.163], [4.32, 1.527, 24.323], [6.48, 3.054, 24.323], [6.48, 4.582, 22.163], [4.32, -0.0, 26.483], [4.32, 1.527, 28.643], [6.48, 3.054, 28.643], [6.48, 4.582, 26.483], [4.32, -0.0, 30.803], [4.32, 1.527, 32.963], [6.48, 3.054, 32.963], [6.48, 4.582, 30.803], [4.32, 6.109, 17.844], [4.32, 7.636, 20.004], [6.48, 9.164, 20.004], [6.48, 10.691, 17.844], [4.32, 6.109, 22.163], [4.32, 7.636, 24.323], [6.48, 9.164, 24.323], [6.48, 10.691, 22.163], [4.32, 6.109, 26.483], [4.32, 7.636, 28.643], [6.48, 9.164, 28.643], [6.48, 10.691, 26.483], [4.32, 6.109, 30.803], [4.32, 7.636, 32.963], [6.48, 9.164, 32.963], [6.48, 10.691, 30.803]]}, "superlattice_after_relaxing": {"cell_A": [[8.639, 0.0, 0.0], [0.0, 12.218, 0.0], [0.0, 0.0, 34.043]], "symbols": ["Zn", "S", "Zn", "Te", "Zn", "Te", "Zn", "S", "Zn", "Te", "Zn", "Te", "Zn", "Te", "Zn", "Te", "Zn", "Te", "Zn", "Te", "Zn", "Te", "Zn", "Te", "Zn", "Te", "Zn", "Te", "Zn", "Te", "Zn", "Te", "Zn", "S", "Zn", "Te", "Zn", "Te", "Zn", "S", "Zn", "Te", "Zn", "Te", "Zn", "Te", "Zn", "Te", "Zn", "Te", "Zn", "Te", "Zn", "Te", "Zn", "Te", "Zn", "Te", "Zn", "Te", "Zn", "Te", "Zn", "Te", "Ga", "Sb", "Ga", "Sb", "Ga", "Sb", "Ga", "Sb", "Ga", "Sb", "Ga", "Sb", "Ga", "Sb", "Ga", "Sb", "Ga", "Sb", "Ga", "Sb", "Ga", "Sb", "Ga", "Sb", "Ga", "Sb", "Ga", "Sb", "Ga", "Sb", "Ga", "Sb", "Ga", "Sb", "Ga", "Sb", "Ga", "Sb", "Ga", "Sb", "Ga", "Sb", "Ga", "Sb", "Ga", "Sb", "Ga", "Sb", "Ga", "Sb", "Ga", "Sb", "Ga", "Sb", "Ga", "Sb", "Ga", "Sb", "Ga", "Sb", "Ga", "Sb", "Ga", "Sb"], "positions_A": [[0.016, 0.162, 1.213], [0.035, 1.522, 3.214], [2.008, 2.974, 3.317], [2.126, 4.5, 1.117], [0.015, 0.062, 5.099], [0.027, 1.514, 7.319], [2.151, 3.1, 7.179], [2.122, 4.471, 5.225], [-0.005, 6.078, 0.966], [0.026, 7.512, 3.172], [2.159, 9.062, 3.128], [2.127, 10.705, 1.069], [0.153, 5.874, 5.246], [0.02, 7.539, 7.306], [2.142, 9.109, 7.326], [2.139, 10.676, 5.2], [4.308, -0.004, 1.018], [4.295, 1.527, 3.17], [6.651, 2.829, 3.154], [6.501, 4.491, 1.063], [4.333, 12.14, 5.232], [4.289, 1.514, 7.319], [6.482, 2.975, 7.315], [6.49, 4.497, 5.193], [4.31, 6.032, 1.005], [4.289, 7.512, 3.18], [6.479, 9.015, 3.167], [6.51, 10.7, 1.114], [4.13, 5.852, 5.229], [4.294, 7.534, 7.312], [6.494, 9.083, 7.309], [6.519, 10.676, 5.205], [0.02, 0.093, 9.586], [0.03, 1.516, 11.531], [2.007, 2.966, 11.644], [2.131, 4.48, 9.447], [0.015, 0.066, 13.434], [0.028, 1.545, 15.643], [2.155, 3.185, 15.589], [2.115, 4.452, 13.552], [0.002, 6.024, 9.44], [0.021, 7.536, 11.578], [2.159, 9.082, 11.524], [2.125, 10.681, 9.446], [0.154, 5.856, 13.629], [0.027, 7.544, 15.69], [2.155, 9.142, 15.757], [2.134, 10.68, 13.599], [4.296, -0.045, 9.452], [4.299, 1.525, 11.564], [6.651, 2.838, 11.536], [6.499, 4.482, 9.458], [4.332, 12.131, 13.628], [4.291, 1.541, 15.709], [6.482, 3.039, 15.787], [6.494, 4.474, 13.591], [4.305, 5.986, 9.454], [4.293, 7.532, 11.568], [6.478, 9.05, 11.54], [6.504, 10.679, 9.446], [4.128, 5.817, 13.586], [4.294, 7.537, 15.645], [6.487, 9.102, 15.719], [6.525, 10.68, 13.589], [0.007, -0.005, 17.872], [-0.002, 1.602, 19.98], [2.163, 3.129, 19.963], [2.165, 4.615, 17.777], [0.003, 0.08, 22.155], [0.003, 1.606, 24.322], [2.162, 3.134, 24.314], [2.161, 4.65, 22.139], [0.002, 0.083, 26.492], [0.002, 1.602, 28.666], [2.161, 3.136, 28.656], [2.16, 4.654, 26.483], [0.001, 0.074, 30.836], [-0.007, 1.545, 33.034], [2.155, 3.036, 32.894], [2.163, 4.676, 30.817], [0.006, 6.107, 17.951], [-0.0, 7.734, 20.02], [2.16, 9.258, 20.025], [2.166, 10.705, 17.827], [0.003, 6.182, 22.161], [0.004, 7.709, 24.32], [2.161, 9.238, 24.335], [2.161, 10.771, 22.184], [0.002, 6.181, 26.473], [0.002, 7.712, 28.623], [2.16, 9.238, 28.639], [2.16, 10.771, 26.488], [-0.0, 6.203, 30.786], [-0.006, 7.67, 32.969], [2.152, 9.176, 32.889], [2.165, 10.772, 30.792], [4.315, 0.006, 17.916], [4.327, 1.605, 20.012], [6.482, 3.141, 20.019], [6.478, 4.615, 17.847], [4.321, 0.076, 22.169], [4.321, 1.607, 24.32], [6.482, 3.13, 24.333], [6.483, 4.656, 22.179], [4.32, 0.078, 26.475], [4.32, 1.607, 28.628], [6.481, 3.132, 28.647], [6.483, 4.656, 26.488], [4.318, 0.089, 30.784], [4.324, 1.543, 32.971], [6.482, 3.048, 32.857], [6.476, 4.679, 30.79], [4.317, 6.122, 17.932], [4.324, 7.737, 20.013], [6.484, 9.271, 20.004], [6.475, 10.701, 17.785], [4.321, 6.182, 22.156], [4.32, 7.709, 24.32], [6.483, 9.236, 24.329], [6.483, 10.772, 22.175], [4.321, 6.179, 26.479], [4.32, 7.713, 28.633], [6.482, 9.238, 28.644], [6.482, 10.77, 26.487], [4.32, 6.218, 30.809], [4.322, 7.667, 33.015], [6.485, 9.193, 32.912], [6.474, 10.774, 30.8]]}, "run_times": ["r²SCAN+rVV10 relaxation of a strained layer in VASP, 2 runs (4 to 32 atoms): 118 to 3,646 s each on 16 vCPUs (AMD EPYC).", "r²SCAN and HSE06 levels of a strained layer in VASP, 2 runs (4 to 32 atoms): 167 to 1,797 s each on 16 vCPUs (AMD EPYC, Intel Xeon).", "r²SCAN levels of a strained layer, without and with spin–orbit coupling, in VASP, 2 runs (4 to 32 atoms): 142 to 804 s each on 16 vCPUs (AMD EPYC, Intel Xeon).", "r²SCAN relaxation of the superlattice in VASP (128 atoms): 2,844 s on 60 vCPUs (AMD EPYC)."]}